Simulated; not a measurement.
{"formula": "Rb5YO4", "space_group": "Pmmn", "property": "refractive index and optical absorption", "method": {"name": "r²SCAN+rVV10 by independent particles, moved to HSE06's gap, without excitons, local fields, phonons or spin–orbit coupling", "program": "dft", "known_error": "In our tests on 54 crystals with direct gaps over 1.2 eV, it missed the refractive index measured below the gap by 3% on average, while Abbe numbers were about a quarter too high, and absorption near the edge was often only half the measured."}, "notes": ["The onsets share the error of HSE06's gap. In our tests on 150 semiconductors to which it gave 1 to 4 eV, HSE06 missed the measured gap by 0.3 eV on average, and was up to about 1 eV too narrow in ionic ones.", "The remaining notes are on the crystal's structure and ground state.", "The gap in r²SCAN+rVV10 is typically 20 to 30% too narrow, by our tests."], "structure": {"origin_choice": 2, "cell": {"a": 8.426, "b": 8.926, "c": 6.54}, "sites": [["Rb", "2a", 0.25, 0.25, 0.1642], ["Rb", "8g", 0.0152, 0.5609, 0.26], ["Y", "2b", 0.25, 0.75, 0.7847], ["O", "4e", 0.25, 0.5448, 0.9618], ["O", "4f", 0.5317, 0.25, 0.3876]], "relaxed_in": "r²SCAN+rVV10", "starting_structure": "a calculated one from the Alexandria database"}, "values": {"refractive_index_at_long_wavelengths": 1.7, "electronic_permittivity": 2.87, "refractive_index_at_589_nm": 1.73, "refractive_index_at_589_nm_by_polarisation": {"along a": 1.74, "along b": 1.74, "along c": 1.72}, "birefringence_at_long_wavelengths": 0.02, "birefringence_at_589_nm": 0.024, "abbe_number": 25, "onset_of_direct_absorption_at_1_per_μm_eV": 4.09, "onset_above_band_gap_eV": 0.92, "onset_of_direct_absorption_at_10_per_μm_eV": 4.6, "direct_absorption_at_589_nm_per_μm": 0, "efficiency_of_an_ideal_solar_cell_0.5_μm_thick_by_direct_absorption_percent": 0.3}, "ground_state": {"method": "r²SCAN+rVV10", "program": "dft", "energy_above_hull_meV_per_atom": 28, "magnetic_order": "none"}, "notes_on_the_results": {"notes": ["Every transition is moved up by 1.04 eV, which makes the least direct gap 3.17 eV, as in HSE06. That is also its band gap.", "The transition across r²SCAN+rVV10's least direct gap, at Γ, is forbidden or nearly so: its Kane energy 2|p|²/m is under 0.01 eV. The first transition at that point whose mean Kane energy is 1 eV or more lies 0.96 eV higher.", "Direct absorption that is under 1 per μm, but can still matter in a thick piece, begins at the least direct gap of 3.17 eV.", "Some polarisation reaches 1 per μm at 4.00 eV, and at 4.12 eV all of them do, a spread of 0.12 eV. By axis, it is first reached at 4.12 eV along a, 4.09 eV along b and 4.00 eV along c.", "Up to 10 eV, the mean ε₂, smoothed by 0.1 eV, has peaks of 3.1 at 6.3 eV and 2.4 at 8.8 eV.", "Sunlight (AM1.5G) offers 1.1 mA/cm² above the band gap of 3.17 eV, of which a film 500 nm thick on a mirror, with no reflection at its front, absorbs 0.1. With only the radiative loss of a perfect absorber with that gap, a film's efficiency would be 0.3%."]}, "run_times": {"this_property": ["HSE06 single point with band energies (20 atoms, 24 k-points, bands at 4 k-points): 21 s on 16 vCPUs (AMD EPYC).", "r²SCAN+rVV10 single point with independent-particle optics (20 atoms, 54 k-points, 180 bands, k·p interpolation between the k-points): 2.2 min on 4 vCPUs (Intel Xeon).", "r²SCAN+rVV10 single point with independent-particle optics (20 atoms, 54 k-points, 1 k-point for the optics, 45 empty bands): 15 s on 16 vCPUs (AMD EPYC).", "Together these used 19 vCPU-minutes."]}}